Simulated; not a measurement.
{"series": "Al(CH3)Cl*, on the clean faces of conductors", "what_changes": "the face", "about": "These values are gathered from the members' own records, and the series may have further members that aren't given here. A pair of members is compared in the methods that have both. The methods disagree on it if two put it in opposite orders, each by more than any stated margin, and it's otherwise too close to tell if one is within that margin. Signs are counted likewise. A percentage is null where the mean size is within the margin. Agreement between methods doesn't show that they're right.", "quantities": [{"quantity": "the energy of Al(solid) + CH4(g) + HCl(g) → Al(CH3)Cl* + H2(g), in eV", "methods_and_checks": ["Plane-wave PAW DFT. rev-vdW-DF2 made the structures and vibrations, from starts that learned potentials proposed, and r²SCAN+rVV10, optB88-vdW and RPBE are single points on those structures. optB88-vdW is close kin to rev-vdW-DF2, so their agreement shows little, and RPBE has no dispersion, so it binds large fragments too weakly. A star marks what is adsorbed. Each fragment is alone in its cell on a clean face, where a film that grows is crowded and rough. Energies are electronic, with no zero-point energy unless they say so. Against 9 binding energies of H, O and small molecules on Ru, Rh and Ir, derived from measurements, the mean absolute error was 0.33 eV (29% of the mean size) in rev-vdW-DF2, 0.49 (43%) in r²SCAN+rVV10, 0.33 (29%) in optB88-vdW and 0.29 (25%) in RPBE. In rev-vdW-DF2, all of them were too strong. RPBE's error is mostly that of NH₃ and two alkanes, which it binds too weakly or not at all. In rev-vdW-DF2, 7 differences between them of over 0.2 eV (0.61 on average) were 25% off, and 100% had the right sign. So rev-vdW-DF2 missed our pass mark (0.2 eV and 25%, with differences under 50% off and 85% right in sign). Trends between faces are barely tested. No measured case had a halogen, a precursor or a large ligand, or was on Mo or a compound. In all 26 whole reactions that were checked against tabulated enthalpies (of metal halides, carbonyls and RuO₄), all four methods put the way from the gaseous precursor to the film too far uphill, by a mean 1.6 to 1.9 eV a molecule (47% to 57% of the mean size). Their spread doesn't show this error, and how it's shared among the steps is unknown."], "members": [{"member": "Al₃Sc(111)", "rev-vdW-DF2": -1.71, "r²SCAN+rVV10": -1.75, "optB88-vdW": -1.9, "RPBE": -1.11}, {"member": "Al₃Ta(110)", "rev-vdW-DF2": -1.45, "r²SCAN+rVV10": -1.51, "optB88-vdW": -1.6, "RPBE": -0.86}, {"member": "Al₃Ti(110)", "rev-vdW-DF2": -1.67, "r²SCAN+rVV10": -1.72, "optB88-vdW": -1.81, "RPBE": -1.08}, {"member": "Co(0001)", "note": "In DFT 2 of its 4 starts didn't stay whole, and the lowest of those became Al(CH3)* + Cl*, so this minimum may be a high and short-lived one, whose energy is no guide to how strongly the face binds it.", "rev-vdW-DF2": -1.89, "r²SCAN+rVV10": -1.92, "optB88-vdW": -2.07, "RPBE": -1.07}, {"member": "CoAl(110)", "rev-vdW-DF2": -2.17, "r²SCAN+rVV10": -2.37, "optB88-vdW": -2.32, "RPBE": -1.46}, {"member": "Cu(111)", "rev-vdW-DF2": -1.42, "r²SCAN+rVV10": -1.6, "optB88-vdW": -1.63, "RPBE": -0.72}, {"member": "D0₂₃-ZrAl₃(110)", "rev-vdW-DF2": -1.63, "r²SCAN+rVV10": -1.67, "optB88-vdW": -1.77, "RPBE": -1.07}, {"member": "IrAl(110)", "rev-vdW-DF2": -2.41, "r²SCAN+rVV10": -2.56, "optB88-vdW": -2.59, "RPBE": -1.74}, {"member": "Mo(110)", "note": "It has a pose 0.72 eV lower in rev-vdW-DF2 that counts as broken, though its Al–Cl distance is only 3.02 Å, so its energy depends on where a bond is taken to end. In DFT 3 of its 4 starts didn't stay whole, and the lowest of those became Al(CH3)* + Cl*, so this minimum may be a high and short-lived one, whose energy is no guide to how strongly the face binds it.", "rev-vdW-DF2": -1.84, "r²SCAN+rVV10": -1.98, "optB88-vdW": -1.99, "RPBE": -1.13}, {"member": "Mo(111)", "note": "In DFT 1 of its 5 starts didn't stay whole, and the lowest of those became Al(CH3)* + Cl*, so this minimum may be a high and short-lived one, whose energy is no guide to how strongly the face binds it.", "rev-vdW-DF2": -3.09, "r²SCAN+rVV10": -3.4, "optB88-vdW": -3.15, "RPBE": -2.25}, {"member": "Mo(321)", "note": "In DFT 4 of its 5 starts didn't stay whole, and the lowest of those became Al(CH3)* + Cl*, so this minimum may be a high and short-lived one, whose energy is no guide to how strongly the face binds it.", "rev-vdW-DF2": -2.79, "r²SCAN+rVV10": -3.06, "optB88-vdW": -2.87, "RPBE": -1.85}, {"member": "Ni(111)", "note": "In DFT 1 of its 5 starts didn't stay whole, and the lowest of those became Al(CH3)* + Cl*, so this minimum may be a high and short-lived one, whose energy is no guide to how strongly the face binds it.", "rev-vdW-DF2": -2.12, "r²SCAN+rVV10": -2.2, "optB88-vdW": -2.32, "RPBE": -1.3}, {"member": "NiAl(100)", "rev-vdW-DF2": -2.04, "r²SCAN+rVV10": -2.07, "optB88-vdW": -2.26, "RPBE": -1.48}, {"member": "NiAl(110)", "rev-vdW-DF2": -1.75, "r²SCAN+rVV10": -1.89, "optB88-vdW": -1.92, "RPBE": -1.1}, {"member": "Ni₂Al₃(10-11)", "rev-vdW-DF2": -1.64, "r²SCAN+rVV10": -1.63, "optB88-vdW": -1.86, "RPBE": -1.14}, {"member": "Rh(100)", "note": "In DFT 1 of its 3 starts didn't stay whole, and the lowest of those became Al(CH3)* + Cl*, so this minimum may be a high and short-lived one, whose energy is no guide to how strongly the face binds it.", "rev-vdW-DF2": -2.72, "r²SCAN+rVV10": -2.99, "optB88-vdW": -2.88, "RPBE": -1.78}, {"member": "Rh(111)", "note": "In DFT 2 of its 4 starts didn't stay whole, and the lowest of those became Al(CH3)* + Cl*, so this minimum may be a high and short-lived one, whose energy is no guide to how strongly the face binds it.", "rev-vdW-DF2": -2.47, "r²SCAN+rVV10": -2.68, "optB88-vdW": -2.66, "RPBE": -1.61}, {"member": "Rh(211)", "note": "In DFT 4 of its 5 starts didn't stay whole, and the lowest of those became AlCl* + CH3*, so this minimum may be a high and short-lived one, whose energy is no guide to how strongly the face binds it.", "rev-vdW-DF2": -3.1, "r²SCAN+rVV10": -3.43, "optB88-vdW": -3.18, "RPBE": -2.01}, {"member": "RhAl(110)", "rev-vdW-DF2": -2.16, "r²SCAN+rVV10": -2.26, "optB88-vdW": -2.34, "RPBE": -1.48}, {"member": "Ru(0001)", "note": "In DFT 3 of its 5 starts didn't stay whole, and the lowest of those became Al(CH3)* + Cl*, so this minimum may be a high and short-lived one, whose energy is no guide to how strongly the face binds it.", "rev-vdW-DF2": -2.35, "r²SCAN+rVV10": -2.54, "optB88-vdW": -2.51, "RPBE": -1.52}, {"member": "RuAl(100)", "rev-vdW-DF2": -1.31, "r²SCAN+rVV10": -1.31, "optB88-vdW": -1.54, "RPBE": -0.74}, {"member": "RuAl(110)", "rev-vdW-DF2": -2.27, "r²SCAN+rVV10": -2.44, "optB88-vdW": -2.41, "RPBE": -1.54}, {"member": "W(110)", "note": "It is 0.48 eV higher in rev-vdW-DF2 in the lowest pose found with no bond past the usual limit. In DFT 1 of its 4 starts didn't stay whole, and the lowest of those became Al(CH3)* + Cl*, so this minimum may be a high and short-lived one, whose energy is no guide to how strongly the face binds it.", "rev-vdW-DF2": -2.43, "r²SCAN+rVV10": -2.67, "optB88-vdW": -2.51, "RPBE": -1.6}, {"member": "γ-TiAl(110)", "rev-vdW-DF2": -1.74, "r²SCAN+rVV10": -1.83, "optB88-vdW": -1.9, "RPBE": -1.19}, {"member": "η₂-CuAl(001)", "rev-vdW-DF2": -1.59, "r²SCAN+rVV10": -1.55, "optB88-vdW": -1.83, "RPBE": -0.97}, {"member": "θ-CuAl₂(001)", "rev-vdW-DF2": -1.45, "r²SCAN+rVV10": -1.43, "optB88-vdW": -1.72, "RPBE": -0.96}, {"member": "θ-CuAl₂(101)", "rev-vdW-DF2": -1.35, "r²SCAN+rVV10": -1.45, "optB88-vdW": -1.53, "RPBE": -0.77}], "agreement": {"margin": 0.05, "all methods but RPBE": {"on_each_member's_sign": {"agree": 27, "disagree": 0}, "on_each_pair's_order": {"agree": 319, "disagree": 5, "too_close_to_tell": 27}}, "all methods": {"on_each_member's_sign": {"agree": 27, "disagree": 0}, "on_each_pair's_order": {"agree": 294, "disagree": 13, "too_close_to_tell": 44}}, "r²SCAN+rVV10 against rev-vdW-DF2": {"on_each_member's_sign": {"agree": 27, "disagree": 0}, "on_each_pair's_order": {"agree": 325, "disagree": 0, "too_close_to_tell": 26}, "mean_difference": -0.124, "mean_absolute_difference_as_percent_of_the_mean_size": 6.4, "mean_absolute_difference_in_changes_between_members_as_percent_of_their_mean_size": 20.4}, "optB88-vdW against rev-vdW-DF2": {"on_each_member's_sign": {"agree": 27, "disagree": 0}, "on_each_pair's_order": {"agree": 325, "disagree": 0, "too_close_to_tell": 26}, "mean_difference": -0.167, "mean_absolute_difference_as_percent_of_the_mean_size": 8.3, "mean_absolute_difference_in_changes_between_members_as_percent_of_their_mean_size": 9.6}, "RPBE against rev-vdW-DF2": {"on_each_member's_sign": {"agree": 27, "disagree": 0}, "on_each_pair's_order": {"agree": 303, "disagree": 5, "too_close_to_tell": 43}, "mean_difference": 0.705, "mean_absolute_difference_as_percent_of_the_mean_size": 34.9, "mean_absolute_difference_in_changes_between_members_as_percent_of_their_mean_size": 28.9}}}]}